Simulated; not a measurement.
{"formula": "HfCoBi", "space_group": "F-43m", "property": "Raman spectrum", "method": {"name": "harmonic modes at Γ, from force constants, Born charges and Raman tensors by perturbation theory in r²SCAN, with Placzek's formula for a powder's areas at 532 nm and 300 K, off resonance", "program": "The DFT code, with our own scripts for the modes, their symmetries and their areas", "known_error": "In our tests on 40 insulators, half of 110 measured Raman lines were met within 1.4%, and nine in ten within 7%; the line of largest area was the one that is measured strongest in 8 of 10 crystals (whose spectra we took from memory), and no efficiency was set against a measured one."}, "notes": ["Strongest means of largest area. Widths aren't calculated, and a narrow line may stand taller.", "Only a few kinds of bond are examined in naming a mode's motion, so it may also stretch others.", "The vibrations are calculated without spin–orbit coupling, which can shift them with such heavy atoms.", "Stability away from Γ wasn't calculated."], "caution": "Some of these results are doubtful; see the notes after them.", "structure": {"cell": {"a": 6.151}, "sites": [["Hf", "4a", 0, 0, 0], ["Co", "4c", 0.25, 0.25, 0.25], ["Bi", "4b", 0.5, 0.5, 0.5]], "relaxed_in": "r²SCAN", "starting_structure": "a calculated one, made by putting other elements into a structure from the Materials Project or the Crystallography Open Database and relaxing it with the learned potential PET-OMat"}, "values": {"lines_allowed_by_symmetry": 2, "strongest_line_cm-1": 219, "strongest_line_percent_of_area": 83, "strongest_line_efficiency_1e-9_per_cm_per_sr": 7800, "total_efficiency_1e-9_per_cm_per_sr": 9400, "lines": [{"frequency_cm-1": 150, "symmetry": "T2", "area_percent_of_strongest": 21, "kinetic_energy_and_motion": "Hf 54%, Bi 46%"}, {"frequency_cm-1": 219, "symmetry": "T2", "area_percent_of_strongest": 100, "kinetic_energy_and_motion": "Co 87%; stretches Co–Bi"}], "optical_modes_by_where_symmetry_allows_them": {"Raman and infrared": "2T2"}, "mean_electronic_permittivity": 18.21}, "ground_state": {"method": "r²SCAN", "program": "dft", "energy_above_hull_meV_per_atom": 0, "magnetic_order": "none"}, "notes_on_the_results": {"notes": ["With a least direct gap of only 1.65 eV in r²SCAN, the Raman strengths are rough, and in our test a gap of 1.2 eV gave ZnO the wrong strongest line. They grow fast as a gap narrows, so any error in the gap shows in them, and a laser of 2.33 eV that is near the real gap, or above it, gives other strengths, by resonance.", "Polar modes are given at their transverse frequencies, with only the Raman area that is scattered within about 15 cm⁻¹ of those. Their longitudinal and oblique waves scatter at other frequencies, up to 264 cm⁻¹, and are left out of the lines, the total and the shares.", "The remaining notes are on the crystal's structure and ground state.", "Spin–orbit coupling narrows the gap in r²SCAN little, if at all. In our tests on such compounds of Pb, Bi or Po, that gap was typically 20 to 30% narrower than HSE06's, which may itself be too wide."]}, "run_times": {"this_property": ["r²SCAN DFPT Γ-point phonons, permittivity and Born charges with their ground state (3 atoms, 6×6×6 k-mesh, further k-points of its own for the field's response): 16 s on 4 vCPUs (AMD EPYC).", "r²SCAN DFPT Raman tensors and χ⁽²⁾ with their ground state (3 atoms, 6×6×6 k-mesh, further k-points of its own for the field's response): 61 s on 16 vCPUs (AMD EPYC).", "Together these used 17 vCPU-minutes."]}}